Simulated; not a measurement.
{"formula": "OsAl2", "space_group": "I4/mmm", "property": "relaxed structure and ground state", "method": {"name": "r²SCAN+D3", "program": "dft", "in_general": "The crystal is relaxed with density functional theory in a plane-wave PAW code, using r²SCAN+D3, with spin. That is r²SCAN, a meta-GGA functional, with the D3(BJ) correction for dispersion forces. DFT starts from a learned potential's guess (PET-MAD or PET-OMat) where that lies near the starting structure, and from the starting structure too where the guess goes far. A few collinear magnetic orders are tried wherever a moment survives, and the relaxation keeps the starting symmetry unless such an order lowers it. All this is at 0 K, for perfectly ordered crystals, without zero-point energy, spin–orbit coupling or a Hubbard U. D3 adds an attraction between pairs of atoms, whose strength goes by their elements and their numbers of neighbours. It is used with Becke–Johnson damping and without its three-body term. D4 has one, but its pair terms differ too, since they depend on charges and have other fitted numbers. In the binding between layers, chains or molecules, that difference outweighed the triples in about half of 38 crystals that we compared. For some elements the pairs' strength can change abruptly with the number of neighbours, which put steps of up to 75 meV per atom in the energies of their measured crystals as we scaled the cells. Such steps turned up with Cr, Mn, Fe, Co, Ni, Ge, Mo, Tc, Ru, Pd, In, Sn, W, Re, Tl and Pb, though seldom with some of them."}, "values": {"volume_Å3_per_atom": 13.63, "density_g_per_cm3": 9.92, "formation_energy_eV_per_atom": -0.646, "band_gap_eV": 0.47, "least_direct_gap_eV": 1.49, "magnetic_order": "none"}, "structure": {"cell": {"a": 3.144, "c": 8.274}, "sites": [["Os", "2a", 0, 0, 0], ["Al", "4e", 0, 0, 0.3384]], "relaxed_in": "r²SCAN+D3", "starting_structure": "a calculated one from the Materials Project", "before_relaxation": {"space_group": "I4/mmm", "cell": {"a": 3.155, "c": 8.303}, "sites": [["Os", "2a", 0, 0, 0], ["Al", "4e", 0, 0, 0.3387]]}}, "notes_on_the_results": {"notes": ["Relaxed OsAl₂: space group I4/mmm, 3 atoms in the primitive cell, 13.63 Å³ per atom, 9.92 g/cm³", "Neighbours: Os has 10 Al (8 at 2.59 and 2 at 2.80 Å) and 4 Os at 3.14 Å. Al has 5 Os (4 at 2.59 and 1 at 2.80 Å) and 5 Al (4 at 2.66 and 1 at 2.67 Å).", "Formation energy: −0.646 eV per atom, from hcp Os (space group P6_3/mmc) and fcc Al (space group Fm-3m).", "Magnetism: no moments survive from a start with parallel spins.", "Band gap (r²SCAN+D3): 0.47 eV, indirect, from a point near k = (0.22, 0.22, 0) to a point near k = (0.31, 0.31, 1). The least direct gap is 1.49 eV, at a point near k = (0.5, 0.37, 0.5). Here k is in the reciprocal axes of the conventional cell."]}, "run_times": {"this_calculation": ["r²SCAN+D3 single point, 3 runs (3 atoms): from 5 s (864 k-points) to 9 s (1,152 k-points) on 4 vCPUs (Intel Xeon), summing to 20 s.", "r²SCAN+D3 relaxation (3 atoms, 512 k-points, 5 steps): 7 s on 4 vCPUs (Intel Xeon).", "r²SCAN+D3 single point with band energies, 3 runs (3 atoms, 512 k-points): from 4 s (bands at 51 k-points) to 6 s (bands at 286 k-points) on 4 vCPUs (Intel Xeon), summing to 15 s.", "s-dftd3, D3 dispersion energies at several volumes (3 atoms): 2 s on 4 vCPUs (AMD EPYC).", "Together these used 2.9 vCPU-minutes."]}}